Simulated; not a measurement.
{"property": "core-level binding energies and their shifts (XPS)", "surface": "bare GaN(10-10)", "species": "H2O2 (hydrogen peroxide), adsorbed whole. 1 of its O is bonded to 1 Ga of the surface. It donates 1 hydrogen bond.", "structure_from": "r²SCAN+rVV10 in our DFT code relaxed it, after a search with a learned potential. It's the lowest structure found in which the adsorbate stays whole, but the search also met a lower product of a reaction. In that functional it lies at -1.44 eV from the clean slab and the free adsorbate.", "series": ["Core levels after adsorption of oxidants on bare GaN(10-10), changing the oxidant", "Core levels after adsorption of H2O2 on the bare nonpolar faces of hexagonal semiconductors, changing the compound"], "slab": "The slab was cut from the bulk crystal, with 4 bilayers and a bare, relaxed back. The lowest 2 are held. Here its cell has 48 Ga, 48 N, 2 O and 2 H in all, on 0.99 nm², which makes 1.01 of the added species per nm².", "definition": "A binding energy is the energy that takes one electron out of that atom's core shell, with the other electrons relaxed and the nuclei held, as in the main line of an X-ray photoelectron spectrum (XPS). It counts from the clean face's vacuum level, with the substrate's own lines held where they are on the clean face, as spectra are aligned in practice. A measured spectrum counts from the sample's Fermi level, and so lies several eV lower, so it's the distances between the lines here, the substrate's included, that compare with one. A shift is this line less the other, so that a positive one is a higher binding energy. Its initial-state part is the change in the depth of the shell's Kohn–Sham level without a hole, and its final-state part is the rest, which is negative where the hole is better screened. Satellites, multiplets and vibrations are left out.", "method": "Plane-wave PAW DFT in VASP 6.6.1, in r²SCAN, HSE06 and PBEsol, all on that one structure, with a cutoff of 450 eV, real-space projectors, Gaussian smearing of 0.05 eV, the Γ point, and the Coulomb kernel cut off across the vacuum. The PAW files are Ga_d, N_GW, O and H. Each energy is the difference of two self-consistent total energies, with and without the hole (ΔSCF). The hole is spherical and has no spin, and the rest of the core is frozen. The runs have no spin. The electron leaves the slab. Our own classical correction turns the thin slab, with a hole in every cell, into a thick solid with one hole. It treats the hole as a charge in a layered dielectric (after Komsa and Pasquarello, Phys. Rev. Lett. 110, 095505, 2013), whose permittivity is the slab's own answer to a field in r²SCAN. With a hole the bands' fillings are held, with few or no empty bands, so VASP's warnings of too few bands and of their order are expected. The energy is minimised until a step gains under 3 meV, or for at most 16 steps (twice, if those still gain over 30), in PBEsol from the ground state's orbitals, and then in each other functional from the last one's. That aims at the state which grows out of the ground state, though where the hole pulls an empty level down, electrons can drift into it. Charges are Bader's, from critic2, and count the hole's own. They're only a rough guide to a shift, since a hole makes its atom's basin swell, and the border between two atoms of one element moves easily. So a species' gain of Bader electrons overstates what the hole draws from the slab, most of all where its atom is bonded to the surface. A bond here is a distance within about 0.4 Å of the sum of two covalent radii.", "scale": "The calculation gives only differences, so each functional is made to match one measured line of each element, which no shift depends on: O 1s at 539.9 eV in H2O gas (as given by Ozaki et al., 2016); Ga 2p3/2 at 1116.4 eV from the Fermi level in gallium (as given by the X-Ray Data Booklet), with HSE06 made to match r²SCAN on GaMe3 gas instead; N 1s at 405.52 eV in NH3 gas (as given by Jana and Herbert, 2023). ", "known_errors": "Our lab check was on OH, water and small molecules on oxides, half of them on TiO₂. r²SCAN missed 14 measured shifts between two lines of one element in one sample by 0.30 eV on average, or 11% of their mean size (HSE06 by 0.31 eV and PBEsol by 0.29 eV), and by 1.1 at most, and had the right sign in 14 of the 14 of 0.2 eV or more. It missed 4 distances between lines of unlike elements by 0.34 eV on average, or 0.16% (HSE06 by 0.26 eV and PBEsol by 0.53 eV), and by 0.5 at most. That met our own marks. It had no case like this one, with such a species on this sort of substrate, so these values' errors may be larger. The scale of Ga is set in a metallic crystal, and carries over to other materials less well. On such scales r²SCAN's binding energies of gases were off from measurements by -0.1 to +0.1 eV for Sn, -1.2 to -0.3 eV for Ti, -1.1 to -0.3 eV for Cr, +0.3 to +0.4 eV for Fe and +0.2 to +0.9 eV for Co (at most 0.3%), and no other element was tested. A distance between such a line and another element's has that error too, and shifts between like compounds should be surer. On the molecules by which we chose the PAW files, r²SCAN's shifts differed on average from those of all-electron PySCF, whose whole core relaxes, by 0.03 eV for O (2%; 8 molecules; 0.05 eV in the final-state part alone), 0.04 eV for Ga (2%; 4 molecules; 0.29 eV in the final-state part alone) and 0.04 eV for N (1%; 8 molecules; 0.02 eV in the final-state part alone). In tests on a few insulators and semiconductors, a line moved by 0.03 eV on average and 0.16 at most with the holes twice as far apart, at the same coverage (21 holes, in PBEsol); by 0.03 eV on average and 0.10 at most with a thicker slab (9 holes, in PBEsol); by 0.01 eV on average and 0.08 at most with a finer k-mesh (15 holes, in PBEsol); by 0.03 eV on average and 0.13 at most with a cutoff of 600 eV and exact projectors (9 holes, in r²SCAN). Between our thin slabs of one compound, the distance of the substrate's own lines from each other varies by up to about 0.4 eV (0.7 in SrTiO₃). No shift of a surface species from a free molecule was checked against measurements, and such a one also has the error of the face's vacuum level. The lines are for this coverage, and include the field of the species in the other cells. In three PBEsol tests outside metals, a quarter of the coverage moved a line by 0.14 to 0.37 eV, or 14 to 27% of the species' change to the vacuum level. A line also depends on its structure: bonds 0.02 Å shorter moved one molecule's Hf 4f by 0.22 eV.", "substrate": {"about": "Its own lines are of a hole on one atom near the clean slab's middle, which is only 5 Å under its outermost atoms, moved by their initial-state shifts to the mean of that element's atoms there.", "binding_energy_eV": {"Ga 2p3/2": {"r²SCAN": 1121.56, "HSE06": 1121.52, "PBEsol": 1121.49}, "N 1s": {"r²SCAN": 401.79, "HSE06": 401.79, "PBEsol": 402.08}}, "electronic_permittivity_in_the_slab's_middle_in_r²SCAN": 6.0, "change_of_the_vacuum_level_from_the_clean_face's_in_r²SCAN_eV": -0.2}, "lines": [{"line": "O 1s", "atom": "O1", "which_is": "O in H2O2, bonded to H and O, and to Ga of the surface", "atoms_like_it_with_itself": 1, "bond_lengths_ang": {"H": [0.97], "O": [1.47], "surface Ga": [2.05]}, "height_over_the_clean_face's_outermost_heavy_atom_ang": 1.8, "doubt": "Its energy was slow to settle, probably as electrons drifted into a level that the hole pulls down. So every functional's value may include some or all of that transfer, and a measured line may be split, or lie higher. ", "binding_energy_eV": {"r²SCAN": 539.56, "HSE06": 539.77, "PBEsol": 539.64}, "shifts": [{"from": "free H2O2's O bonded to H and O", "eV": {"r²SCAN": -1.31, "HSE06": -1.12, "PBEsol": -1.33}, "initial-state_part_in_r²SCAN_eV": 1.77, "final-state_part_in_r²SCAN_eV": -3.08}], "in_r²SCAN": {"bader_charge_without_and_with_the_hole_e": [-0.74, -0.51], "species'_gain_of_bader_electrons_with_the_hole": 0.46, "correction_for_the_hole's_images_already_included_eV": 3.25}}, {"line": "O 1s", "atom": "O2", "which_is": "O in H2O2, bonded to H and O", "atoms_like_it_with_itself": 1, "bond_lengths_ang": {"H": [1.05], "O": [1.47]}, "hydrogen_bonds": ["donated to N, 1.58 Å from the H"], "height_over_the_clean_face's_outermost_heavy_atom_ang": 2.1, "binding_energy_eV": {"r²SCAN": null, "HSE06": null, "PBEsol": null}}, {"line": "Ga 2p3/2", "atom": "Ga3", "which_is": "surface Ga bonded to 3 N, and to O of the species", "atoms_like_it_with_itself": 1, "bond_lengths_ang": {"N": [1.84, 1.92, 1.92], "species O": [2.05]}, "height_over_the_clean_face's_outermost_heavy_atom_ang": -0.1, "binding_energy_eV": {"r²SCAN": 1122.03, "HSE06": 1122.04, "PBEsol": 1121.93}, "shifts": [{"from": "the substrate's own line", "eV": {"r²SCAN": 0.47, "HSE06": 0.53, "PBEsol": 0.44}, "initial-state_part_in_r²SCAN_eV": 0.26, "final-state_part_in_r²SCAN_eV": 0.21}], "in_r²SCAN": {"bader_charge_without_and_with_the_hole_e": [1.63, 1.95], "correction_for_the_hole's_images_already_included_eV": 3.04}}], "agreement_of_the_functionals": {"shifts_whose_sign_they_agree_on": 2, "shifts_whose_sign_they_disagree_on": 0, "their_mean_span": "0.14 eV, or 16% of the shifts' mean size"}, "clean_face's_top_atoms'_binding_energies_in_r²SCAN_eV": ["Ga bonded to 3 N, 0.3 Å deep: 1122.21", "Ga bonded to 4 N, 0.8 Å deep: 1121.22"], "structure": {"about": "In Å, with z along the outward normal. The atoms with lines are numbered, and the rest of the species and the slab's nearest atoms follow.", "cell_ang": [[10.845, 0.0, 0.0], [-4.937, 9.095, 0.0], [0.0, 0.0, 22.0]], "atoms": ["O1 0.00 0.00 0.00", "O2 -0.16 -1.42 0.34", "Ga3 -0.51 0.54 -1.91", "H 0.44 -1.84 -0.41", "H -0.62 0.41 0.62", "N 1.07 -2.39 -1.76", "N -1.38 2.15 -1.76", "N -1.53 -0.90 -2.68", "N 1.25 0.61 -2.69", "Ga -0.63 -2.61 -2.62", "Ga 2.19 -1.08 -2.60", "Ga -0.29 3.44 -2.58", "Ga -3.05 1.93 -2.58", "Ga -1.85 -0.30 -4.55", "Ga 0.93 1.20 -4.55", "Ga 1.94 -3.98 -2.04", "Ga 2.26 2.08 -2.05", "Ga -3.31 -0.95 -2.04", "N -1.70 -3.92 -1.79", "N 0.01 2.91 -4.51", "N -2.78 1.40 -4.51"]}, "run_times": ["the ground state of a slab in VASP, in PBEsol and then r²SCAN and then HSE06, with its answer to a field (100 atoms): 1,197 s on 16 vCPUs (Intel Xeon).", "a core hole of a slab in VASP, in PBEsol and then r²SCAN and then HSE06, 3 runs (100 atoms): 1,064 to 1,423 s each on 16 vCPUs (AMD EPYC, Intel Xeon)."]}